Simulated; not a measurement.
{"formula": "Ca2AlWO6", "space_group": "P2_1/c", "property": "orbital make-up of the electronic states", "method": {"name": "r²SCAN+U (U = 3 eV on W), with Löwdin's projections of the states", "program": "our DFT code", "known_error": "In our tests on eleven compounds of Cr to Ni, VASP's U, which acts on other orbitals than our DFT code's, gave the d states 1 to 9 points more of the valence edge, in one made the lowest empty state another band's, and moved the d states' centre up by up to 0.4 eV and the anion's p down by up to 0.6 in the five where those were compared, while another choice of orbitals often changes a share by 10 to 60% of itself."}, "notes": ["Our DFT code projects the states on free atoms' orbitals, made orthogonal by Löwdin's method, and our own script averages over energy, so counts and shares are approximate.", "A shell's centre is the mean energy of the middle 80% of its filled states, over all its element's atoms, and its marks are the means around their 10% and 90% points. Its count includes its share of the bonds, so a formally empty shell has one too.", "What a shell has below the lowest energy that is counted, as in the 2s bands of N, O and F, is left out, so its count can be short.", "Energies are from the valence-band top, and states are counted down to −12 eV. A shell may have gaps between its marks, so its centre is a mean and needn't be a level. Weight in a distant band can pull a mark far out, and the centre too.", "The U lowers the filled states of the shell that it acts on and raises the empty ones, so these figures depend on its size.", "The shares of the highest filled and the lowest empty state are means over any states that are degenerate with them. Those within 0.3 eV can differ, since a flatter band nearby can outweigh that state.", "The rest of the states lies in shells that aren't named, such as most elements' outer s, or in no orbital, as between the atoms. Most metals' empty p shells aren't projected on, so their neighbours' counts and shares take in part of that weight.", "The empty d shell of Ca is projected on for the shares, and not for the counts.", "The d shell of Ca is wide enough to take in part of the neighbours' states, so its weight in the filled states can be too high.", "These states are calculated without spin–orbit coupling, which would split W 5d.", "The remaining notes are on the crystal's structure and ground state.", "The gap in r²SCAN+U may be too narrow, but a U on Mo or W can also open a gap in a crystal that is really a metal.", "The magnetic orders were compared without spin–orbit coupling, which is strong on W, and can change which is lowest.", "r²SCAN+U can choose the wrong magnetic order, or give one to a crystal that really has none.", "A U can give moments to a compound with one d electron that really has none, as it does the metal SrVO₃, and VO₂, whose ions really pair."], "caution": "The crystal's structure or ground state is in some doubt; see the notes after the results.", "structure": {"cell": {"a": 5.32, "b": 5.406, "c": 9.332, "beta": 125.11}, "sites": [["Ca", "4e", 0.2464, 0.0393, 0.7516], ["Al", "2a", 0, 0, 0], ["W", "2d", 0.5, 0, 0.5], ["O", "4e", 0.1784, 0.2089, 0.4655], ["O", "4e", 0.2433, 0.7024, 0.4607], ["O", "4e", 0.3151, 0.0175, 0.243]], "relaxed_in": "r²SCAN+U (U = 3 eV on W)", "starting_structure": "a calculated one from the Alexandria database"}, "values": {"filled_shells": {"Al 3p": {"electrons_per_atom": 0.7, "centre_eV": -6.29, "lower_mark_eV": -7.5, "upper_mark_eV": -4.0}, "W 5d": {"electrons_per_atom": 3.3, "centre_eV": -5.58, "lower_mark_eV": -7.5, "upper_mark_eV": -0.6}, "O 2p": {"electrons_per_atom": 5.1, "centre_eV": -4.52, "lower_mark_eV": -7.1, "upper_mark_eV": -2.8}}, "shares_within_0.3_eV_of_the_valence_band_top_percent": {"W 5d": 51, "O 2p": 42, "Ca 3d": 3, "Al 3p": 1, "the rest": 3}, "shares_within_0.3_eV_of_the_conduction_band_bottom_percent": {"W 5d": 67, "O 2p": 23, "Ca 3d": 4, "Al 3p": 1, "the rest": 4}, "shares_of_the_highest_filled_state_percent": {"O 2p": 48, "W 5d": 47, "Ca 3d": 2, "Al 3p": 1, "the rest": 3}, "shares_of_the_lowest_empty_state_percent": {"W 5d": 69, "O 2p": 21, "Ca 3d": 5, "the rest": 5}, "other_spins_edge_below_the_valence_band_top_eV": 2.36, "other_spins_edge_above_the_conduction_band_bottom_eV": 0.45, "top_and_bottom_have_opposite_spins": false}, "ground_state": {"method": "r²SCAN+U", "program": "our DFT code", "energy_above_hull_meV_per_atom": 26, "magnetic_order": "ferromagnetic"}, "notes_on_the_results": {"notes": ["The remaining notes are on the crystal's structure and ground state.", "The lowest calculated mixture of competing phases rests on the fitted energy of W, with which that metal's compounds are usually off by 0.1 eV for each of its atoms, and seldom by over 0.3. Alloys and other metal-rich compounds of W are left out in r²SCAN+U, and one of them might lower the mixture.", "The electrons with a U may settle in several states, and this is the lowest that a search found in this cell."]}, "run_times": {"this_property": ["Our DFT code, r²SCAN+U single point with density of states, 2 runs (20 atoms, 100 k-points, 880-point k-mesh for the density of states, spin-polarised): 75 to 79 s each on 16 vCPUs (AMD EPYC).", "Of these, the runs added for the analysis of the shells (methods run: r²SCAN+U) used 20 vCPU-minutes.", "Of these, the runs added for the analysis of the band edges (methods run: r²SCAN+U) used 21 vCPU-minutes.", "A calculation may also rest on runs that weren't added for it."]}}